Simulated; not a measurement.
{"formula": "CsReO4", "space_group": "Pnma", "property": "electric field gradients and quadrupole couplings", "method": {"name": "r²SCAN", "program": "dft", "known_error": "In our tests on 74 crystals, 83 quadrupole couplings of various elements lay typically 10% from the measured ones, and within 25% four times in five, though small ones can be far off."}, "notes": ["The gradients are for atoms at rest. Vzz is the tensor's principal value of largest size. A coupling is the size of eQVzz/h, for the isotope's tabulated quadrupole moment Q (Stone, IAEA, INDC(NDS)-0833, 2021). A site's number counts its element's sites in the structure's order. The gradients are calculated with harder PAW data than usual, which can change the gradients at elements other than Re by about a tenth.", "Spin–orbit coupling is left out, which can move the gradients at and beside Re. In our tests it moved some heavy elements' by next to nothing, and Bi's in Bi₂Se₃ by over half.", "The remaining notes are on the crystal's structure and ground state.", "The gap in r²SCAN is typically 20 to 30% too narrow, by our tests."], "values": {"sites": {"Cs": {"Vzz_1e21_V_per_m2": -5.54, "asymmetry": 0.29, "isotope": "133Cs", "quadrupole_coupling_size_MHz": 0.459, "highest_NQR_line_MHz": 0.098}, "Re": {"Vzz_1e21_V_per_m2": -0.53, "asymmetry": 0.76, "Vzz_axis": "towards a neighbouring O", "isotope": "187Re", "quadrupole_coupling_size_MHz": 24.9, "highest_NQR_line_MHz": 6.86}, "O1": {"Vzz_1e21_V_per_m2": 2.34, "asymmetry": 0.03, "isotope": "17O", "quadrupole_coupling_size_MHz": 1.45, "highest_NQR_line_MHz": 0.435}, "O2": {"Vzz_1e21_V_per_m2": 2.58, "asymmetry": 0.12, "isotope": "17O", "quadrupole_coupling_size_MHz": 1.59, "highest_NQR_line_MHz": 0.477}, "O3": {"Vzz_1e21_V_per_m2": 2.44, "asymmetry": 0.28, "isotope": "17O", "quadrupole_coupling_size_MHz": 1.51, "highest_NQR_line_MHz": 0.447}}}, "structure": {"cell": {"a": 5.719, "b": 6.04, "c": 14.295}, "sites": [["Cs", "4c", 0.0267, 0.25, 0.1286], ["Re", "4c", 0.4543, 0.25, 0.882], ["O", "4c", 0.1266, 0.25, 0.5187], ["O", "4c", 0.1615, 0.25, 0.9136], ["O", "8d", 0.0134, 0.0163, 0.6836]], "relaxed_in": "r²SCAN", "starting_structure": "a calculated one from the Materials Project"}, "ground_state": {"method": "r²SCAN", "program": "dft", "energy_above_hull_meV_per_atom": 0, "magnetic_order": "none"}, "notes_on_the_results": {"notes": ["By Löwdin's projections, Re's d orbitals hold 4.61 electrons, and dxy + dx²−y² − (dxz + dyz)/2 − dz² is 0.00, with z along the axis of Vzz. These counts move charge from anions to cations, so they compare only between sites with like neighbours, and to about 0.03 electron. A positive imbalance makes Vzz more positive, but uneven p orbitals, which aren't counted, often outweigh it."]}, "run_times": {"this_property": ["r²SCAN single point with electric field gradients (24 atoms, 80 k-points, 800 eV cutoff): 39 s on 16 vCPUs (AMD EPYC).", "r²SCAN single point (24 atoms, 80 k-points): 15 s on 16 vCPUs (AMD EPYC).", "Together these used 14 vCPU-minutes."]}}